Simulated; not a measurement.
{"formula": "CsSnIBr2", "space_group": "P4/mmm", "property": "effective masses", "method": {"name": "r²SCAN+rVV10 without spin–orbit coupling or phonons, as the bare bands' conductivity masses, averaged over each edge's carriers at 300 K", "program": "The DFT code and BoltzTraP2 26.3.1"}, "notes": ["A carrier's mass is the harmonic mean over directions.", "The distance to the next band is the least at one k-point, among the states within 0.1 eV of the edge.", "Spin–orbit coupling on its heavy atoms can change the masses markedly.", "The remaining notes are on the crystal's structure and ground state.", "With spin–orbit coupling a gap in r²SCAN+rVV10 is usually too narrow, so it needn't be nearer the real one than the gap without."], "caution": "Some of these results are doubtful; see the notes after them.", "values": {"electron_mass_mₑ": 0.11, "electron_masses_by_direction_mₑ": {"in the ab plane": 1.0, "along c": 0.04}, "electron_density_of_states_mass_mₑ": 0.32, "effective_density_of_conduction_states_at_300_K_per_cm3": 4.5e+18, "conduction_bottom_at": "A", "distance_to_the_next_conduction_band_eV": 0.14, "hole_mass_mₑ": 0.046, "hole_masses_by_direction_mₑ": {"in the ab plane": 0.063, "along c": 0.03}, "hole_density_of_states_mass_mₑ": 0.042, "effective_density_of_valence_states_at_300_K_per_cm3": 2.2e+17, "valence_top_at": "A", "distance_to_the_next_valence_band_eV": 2.6}, "structure": {"cell": {"a": 5.778, "c": 6.171}, "sites": [["Cs", "1a", 0, 0, 0], ["Sn", "1d", 0.5, 0.5, 0.5], ["I", "1c", 0.5, 0.5, 0], ["Br", "2e", 0, 0.5, 0.5]], "relaxed_in": "r²SCAN+rVV10", "starting_structure": "a calculated one from the Alexandria database"}, "ground_state": {"method": "r²SCAN+rVV10", "program": "dft", "energy_above_hull_meV_per_atom": 20, "magnetic_order": "none"}, "notes_on_the_results": {"notes": ["Spin–orbit coupling may invert these bands, which would make these masses false.", "The gap of these bands, 0.25 eV, is well under HSE06's, 0.47, so a light band's mass is probably too light.", "The remaining notes are on the crystal's structure and ground state.", "In r²SCAN+rVV10, a gap as narrow as this crystal's is often half the real one, or less."], "on_the_method": {"known_error": "Spin–orbit coupling takes much of this crystal's gap, so these masses can be far off, which our tests don't cover."}}, "run_times": {"this_property": ["r²SCAN+rVV10 single point with band energies, 2 runs (5 atoms, 108 k-points): 9 s (bands at 36 k-points) and 13 s (bands at 102 k-points) on 4 vCPUs (Intel Xeon).", "r²SCAN+rVV10 single point with band energies, 4 runs (5 atoms, 108 k-points): from 6 s (bands at 167 k-points) to 9 s (bands at 320 k-points) on 16 vCPUs (Intel Xeon), summing to 32 s.", "BoltzTraP2, band interpolation and Boltzmann transport (5 atoms, 4 bands, 530 irreducible k-points): 12 s on 4 vCPUs (AMD EPYC).", "Together these used 11 vCPU-minutes."]}}